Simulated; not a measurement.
{"material": "amorphous SiO₂/largely crystalline HfO₂ with an oxide layer of 75% Ag and 25% Mg", "family": "dipole layers between amorphous silica and largely crystalline hafnia", "design": {"dopant": "Mg", "codopant": "Ag", "share": 75}, "added_cations_1e14_per_cm2": {"Ag": 5.44, "Mg": 1.81}, "method": "Learned potentials made this structure. NEP89 quenched the two films, and PET-MAD relaxed them, and then, with every mass set to 25 u, melted the middle of the stack at 5000 K, held it at 3200 K for 4.5 ps, cooled it to 1400 K in 9 ps and then to 100 K, and relaxed it. r²SCAN at 500 eV (PAW, Γ point, dipole correction) then relaxed it for up to 12 steps, towards 0.12 eV/Å. Atoms tagged 0 stayed where the potentials put them, and those tagged 2 moved as one body. The undoped stacks' and crystalline oxides' values were calculated beforehand in the DFT code, with the same PAW files. A threshold shift is the vacuum step of a blank, which is the same stack with a layer of HfO₂, less this stack's.", "check_against_measurements": "This method missed its check: for six elements, differences between mean shifts were 0.32 V off, where 0.25 was allowed and predicting no change gives 0.44. That supports a large change's direction, and not its size. The other quantities are unchecked. No measured shift was compared for Ag.", "limits": "There is no silicon channel, gate metal or fixed charge, and the layer was put at the interface by hand. The potentials have no explicit long-range electrostatics. PET-MAD's energies favour large dipoles more than r²SCAN's do, so it probably exaggerates differences between layers. The slab's free faces can set its gap. The melt's height is fixed by an assumed volume for each oxide, which the added thickness mostly repeats.", "note": "This is one small glass. Its step scatters from glass to glass by 0.6 to 1.2 V, depending on the layer, so only the mean of many is a prediction. A state's shares are as the DFT code divides it among the atoms, and another division would give other shares.", "zero_of_the_shifts": "The blank only adds HfO₂ to HfO₂, which should shift nothing, yet its vacuum step lies 0.26 ± 0.05 V from that of the stack with no layer, for an unknown cause. So the zero of these shifts is unsure by about that much, and those from the blank were mostly more negative than the measured ones.", "threshold_shift_of_all_cells_V": {"mean": -0.831, "standard_error": 0.078, "cells": 123, "mean_from_the_stack_with_no_layer": -0.569}, "r2SCAN": {"vacuum_step_hafnia_less_silica_eV": -1.556, "slab_gap_eV": 2.405, "highest_filled_state_shares": {"O": 0.47, "Si": 0.02, "Hf": 0.02, "Mg": 0.0, "Ag": 0.5}, "lowest_empty_state_shares": {"O": 0.37, "Si": 0.03, "Hf": 0.03, "Mg": 0.01, "Ag": 0.56}, "threshold_shift_V": 0.204, "largest_force_left_eV_per_angstrom": 0.152, "dopants": {"Ag": {"effective_coordination_number": 2.84, "oxygen_bond_angstrom": 2.298, "share_of_its_oxygens_on_Si": 0.61, "share_of_its_oxygens_on_Hf": 0.5}, "Mg": {"effective_coordination_number": 4.29, "oxygen_bond_angstrom": 2.0, "share_of_its_oxygens_on_Si": 0.22, "share_of_its_oxygens_on_Hf": 0.78}}, "Si_O_Si_bridges": 44, "oxygens_on_one_Si": 9, "O_O_bonds": 0}, "structure_from_the_learned_potentials": {"cell_angstrom": [10.5, 10.5, 28.0], "elements": "O O O O Si O O Si O Si O Si O O O O O Si Si O O Si Si Si O Si O O O Si O O O Si Si O O O Si O Si O O Si O Si O O Si O O O O O Si O O O O O O Si O Si Si O O O Si O O Si O O Hf O O O O O Hf O Hf Hf O O O Hf Hf O Hf Hf O O Hf Hf O O O O O O O O O Hf O O Hf Hf O O O O O O O Hf O O O Hf Hf Hf O Hf Hf O O O Hf O O O Hf O O O Hf O Hf O Hf O O Mg O Ag Ag Ag Ag Mg O O Ag Ag O", "tags": "1110101011001110101010100111111101010000011100000000000110011100111100011122121222121121222221111111221212212122121121211121112222122112211121221111111111111", "positions_angstrom": [[2.994, 6.26, 11.485], [8.111, 8.377, 9.687], [7.682, 4.593, 13.368], [5.884, 2.443, 5.489], [0.381, 2.571, 13.671], [0.564, 1.267, 5.404], [4.617, 7.891, 12.774], [8.22, 1.629, 8.289], [8.925, 5.951, 9.164], [4.555, 6.716, 11.693], [4.979, 0.571, 7.254], [3.121, 4.092, 7.672], [6.987, 1.173, 12.374], [0.321, 9.182, 9.456], [1.978, 2.691, 13.395], [8.508, 2.124, 5.249], [9.459, 10.206, 11.207], [9.2, 8.319, 5.866], [1.374, 8.073, 8.952], [8.0, 7.351, 5.26], [5.788, 0.936, 9.901], [5.835, 0.018, 8.507], [9.556, 8.8, 10.414], [1.862, 1.843, 8.766], [3.276, 1.653, 5.62], [4.337, 7.854, 9.024], [8.157, 1.972, 9.883], [3.171, 4.945, 9.071], [10.232, 4.046, 13.76], [2.567, 4.89, 10.606], [9.197, 5.118, 11.435], [0.83, 6.608, 9.249], [7.012, 6.582, 7.537], [10.214, 5.943, 10.366], [3.934, 6.487, 6.159], [2.886, 8.35, 9.556], [9.583, 1.3, 7.486], [5.411, 6.386, 5.464], [4.66, 1.943, 6.439], [0.157, 7.94, 5.217], [6.974, 6.236, 5.936], [1.587, 0.315, 11.754], [3.092, 1.753, 9.763], [9.218, 5.099, 13.051], [1.915, 0.639, 7.675], [9.534, 1.0, 5.882], [1.792, 3.168, 7.804], [2.84, 7.321, 5.3], [8.152, 7.243, 8.497], [7.395, 0.229, 8.101], [2.162, 9.77, 5.414], [4.149, 7.168, 7.6], [7.429, 4.682, 5.618], [3.195, 5.057, 6.384], [1.643, 8.293, 5.797], [6.383, 3.355, 11.198], [5.08, 6.951, 10.169], [9.048, 9.944, 5.615], [7.467, 2.858, 7.531], [10.026, 7.454, 11.183], [5.539, 5.62, 12.429], [6.837, 1.733, 10.898], [4.41, 3.12, 7.528], [1.981, 0.748, 6.029], [6.306, 4.173, 12.64], [0.528, 1.645, 9.793], [5.398, 9.035, 8.81], [0.957, 4.804, 10.75], [7.337, 3.072, 5.923], [9.196, 7.953, 7.469], [1.437, 8.235, 7.394], [0.147, 0.86, 11.206], [5.448, 3.331, 13.704], [9.403, 6.26, 17.751], [2.107, 0.429, 22.355], [0.355, 6.828, 22.779], [2.311, 8.298, 17.036], [2.111, 9.676, 20.771], [0.164, 1.893, 15.124], [5.608, 9.683, 20.767], [9.106, 0.43, 22.353], [5.608, 7.156, 20.968], [9.038, 9.769, 18.605], [5.607, 0.433, 22.352], [4.059, 6.265, 15.372], [4.218, 1.296, 15.443], [5.607, 1.906, 20.962], [0.375, 2.303, 17.036], [7.358, 8.27, 21.251], [7.358, 4.388, 22.724], [5.607, 5.682, 22.356], [0.359, 3.016, 21.253], [3.859, 4.387, 22.728], [0.3, 3.56, 18.918], [5.649, 1.397, 14.039], [3.652, 1.922, 17.188], [2.178, 3.347, 16.915], [3.865, 5.505, 18.282], [5.62, 2.877, 17.192], [7.134, 7.268, 15.222], [0.358, 4.386, 22.724], [9.108, 7.151, 20.958], [4.095, 0.256, 18.259], [7.361, 6.83, 22.778], [4.345, 0.784, 12.648], [7.358, 3.02, 21.25], [2.108, 7.148, 20.965], [9.431, 1.056, 17.816], [3.856, 8.268, 21.255], [8.972, 4.549, 18.599], [7.358, 9.638, 22.726], [0.356, 9.635, 22.722], [6.937, 5.573, 18.1], [2.108, 1.899, 20.964], [7.06, 0.371, 18.371], [3.845, 8.378, 19.166], [3.855, 6.828, 22.783], [5.504, 4.278, 18.655], [9.109, 1.902, 20.964], [7.423, 8.399, 19.114], [3.847, 3.042, 19.13], [5.599, 9.53, 18.699], [3.857, 3.019, 21.253], [3.003, 1.859, 11.792], [7.377, 3.208, 19.12], [2.197, 9.592, 18.519], [2.107, 5.679, 22.357], [5.607, 4.434, 20.769], [3.857, 1.579, 22.779], [3.859, 9.637, 22.728], [7.516, 1.941, 17.203], [7.356, 1.58, 22.777], [9.105, 9.679, 20.768], [0.35, 8.939, 19.091], [7.614, 7.274, 17.138], [9.108, 4.428, 20.767], [0.357, 1.577, 22.782], [8.862, 8.837, 16.918], [3.87, 7.114, 17.122], [1.731, 0.864, 17.621], [9.107, 5.682, 22.351], [8.968, 3.407, 16.942], [0.358, 8.265, 21.25], [2.11, 4.428, 20.772], [3.38, 3.79, 11.42], [2.27, 4.269, 18.747], [10.157, 1.874, 12.379], [1.278, 6.886, 13.005], [7.5, 9.47, 15.031], [3.008, 4.434, 14.567], [7.168, 4.584, 9.491], [5.53, 6.872, 14.257], [5.608, 8.156, 17.205], [7.161, 1.096, 15.426], [10.085, 6.454, 15.736], [2.963, 9.246, 12.418], [9.704, 6.507, 13.683]]}, "structure_after_r2SCAN": {"cell_angstrom": [10.5, 10.5, 28.0], "elements": "O O O O Si O O Si O Si O Si O O O O O Si Si O O Si Si Si O Si O O O Si O O O Si Si O O O Si O Si O O Si O Si O O Si O O O O O Si O O O O O O Si O Si Si O O O Si O O Si O O Hf O O O O O Hf O Hf Hf O O O Hf Hf O Hf Hf O O Hf Hf O O O O O O O O O Hf O O Hf Hf O O O O O O O Hf O O O Hf Hf Hf O Hf Hf O O O Hf O O O Hf O O O Hf O Hf O Hf O O Mg O Ag Ag Ag Ag Mg O O Ag Ag O", "tags": "1110101011001110101010100111111101010000011100000000000110011100111100011122121222121121222221111111221212212122121121211121112222122112211121221111111111111", "positions_angstrom": [[2.906, 6.24, 11.432], [8.09, 8.362, 9.687], [7.58, 4.506, 13.327], [5.884, 2.443, 5.489], [0.179, 2.498, 13.563], [0.564, 1.267, 5.404], [4.516, 7.844, 12.732], [8.22, 1.629, 8.289], [8.952, 5.969, 9.179], [4.468, 6.667, 11.646], [4.979, 0.571, 7.254], [3.121, 4.092, 7.672], [6.936, 1.084, 12.323], [0.299, 9.196, 9.453], [1.791, 2.594, 13.341], [8.508, 2.124, 5.249], [9.365, 10.225, 11.139], [9.2, 8.319, 5.866], [1.381, 8.106, 8.959], [8.0, 7.351, 5.26], [5.755, 0.934, 9.874], [5.835, 0.018, 8.507], [9.527, 8.802, 10.401], [1.862, 1.843, 8.766], [3.276, 1.653, 5.62], [4.334, 7.872, 9.015], [8.136, 1.971, 9.885], [3.147, 4.923, 9.079], [10.094, 3.982, 13.796], [2.484, 4.865, 10.584], [9.164, 5.192, 11.506], [0.857, 6.652, 9.331], [7.012, 6.582, 7.537], [10.195, 5.976, 10.411], [3.934, 6.487, 6.159], [2.895, 8.41, 9.542], [9.583, 1.3, 7.486], [5.411, 6.386, 5.464], [4.66, 1.943, 6.439], [0.157, 7.94, 5.217], [6.974, 6.236, 5.936], [1.45, 0.294, 11.731], [3.091, 1.725, 9.75], [9.106, 5.098, 13.127], [1.915, 0.639, 7.675], [9.534, 1.0, 5.882], [1.792, 3.168, 7.804], [2.84, 7.321, 5.3], [8.152, 7.243, 8.497], [7.395, 0.229, 8.101], [2.162, 9.77, 5.414], [4.149, 7.168, 7.6], [7.429, 4.682, 5.618], [3.195, 5.057, 6.384], [1.643, 8.293, 5.797], [6.305, 3.298, 11.183], [5.04, 6.936, 10.155], [9.048, 9.944, 5.615], [7.467, 2.858, 7.531], [10.012, 7.493, 11.227], [5.39, 5.519, 12.398], [6.798, 1.707, 10.869], [4.41, 3.12, 7.528], [1.981, 0.748, 6.029], [6.194, 4.092, 12.636], [0.515, 1.661, 9.749], [5.424, 9.024, 8.795], [0.874, 4.765, 10.71], [7.337, 3.072, 5.923], [9.196, 7.953, 7.469], [1.437, 8.235, 7.394], [0.048, 0.871, 11.124], [5.368, 3.18, 13.677], [9.134, 5.739, 17.361], [1.798, -0.067, 22.058], [0.046, 6.332, 22.482], [1.896, 7.787, 16.799], [1.802, 9.18, 20.473], [-0.108, 1.597, 14.87], [5.299, 9.187, 20.47], [8.797, -0.066, 22.056], [5.299, 6.66, 20.671], [8.729, 9.302, 18.334], [5.298, -0.063, 22.054], [3.749, 6.014, 15.117], [3.999, 0.847, 15.17], [5.298, 1.41, 20.664], [0.09, 1.859, 16.801], [7.05, 7.774, 20.954], [7.049, 3.892, 22.427], [5.298, 5.186, 22.059], [0.05, 2.52, 20.956], [3.55, 3.891, 22.43], [0.004, 3.076, 18.646], [5.528, 1.216, 13.886], [3.368, 1.433, 16.895], [1.902, 2.854, 16.673], [3.586, 5.018, 17.987], [5.34, 2.398, 16.904], [6.968, 6.815, 14.989], [0.048, 3.89, 22.427], [8.799, 6.655, 20.661], [3.791, -0.244, 17.97], [7.052, 6.334, 22.481], [4.275, 0.687, 12.442], [7.049, 2.524, 20.953], [1.798, 6.652, 20.668], [9.151, 0.577, 17.558], [3.547, 7.772, 20.958], [8.667, 4.102, 18.292], [7.049, 9.142, 22.429], [0.047, 9.139, 22.424], [6.664, 5.092, 17.849], [1.799, 1.403, 20.666], [6.776, -0.127, 18.12], [3.527, 7.886, 18.854], [3.546, 6.332, 22.486], [5.223, 3.785, 18.36], [8.8, 1.406, 20.666], [7.125, 7.901, 18.814], [3.564, 2.549, 18.845], [5.312, 9.042, 18.39], [3.548, 2.523, 20.955], [2.884, 1.802, 11.748], [7.071, 2.714, 18.84], [1.875, 9.146, 18.266], [1.798, 5.183, 22.059], [5.298, 3.938, 20.472], [3.548, 1.083, 22.482], [3.55, 9.141, 22.431], [7.252, 1.465, 16.978], [7.047, 1.084, 22.479], [8.796, 9.183, 20.471], [0.047, 8.453, 18.821], [7.415, 6.765, 16.864], [8.799, 3.932, 20.47], [0.048, 1.081, 22.485], [8.66, 8.357, 16.654], [3.552, 6.678, 16.928], [1.43, 0.361, 17.312], [8.798, 5.186, 22.053], [8.672, 2.927, 16.684], [0.049, 7.769, 20.953], [1.801, 3.932, 20.474], [3.245, 3.752, 11.44], [1.988, 3.78, 18.462], [9.997, 1.946, 12.198], [1.201, 6.765, 13.113], [7.539, 9.016, 14.621], [2.692, 4.37, 14.259], [7.317, 4.563, 9.649], [5.276, 6.736, 14.187], [5.303, 7.682, 16.893], [6.958, 0.616, 15.218], [10.625, 6.939, 15.714], [2.81, 9.188, 12.433], [9.557, 6.472, 13.835]]}, "run_times": ["melt and quench of 2 cells with the learned potential PET-MAD, 64 runs (157 atoms): 2,581 to 6,597 s each on 4 vCPUs (AMD EPYC, Intel Xeon).", "r²SCAN relaxation, 125 runs (157 atoms): 120 to 1,118 s each on 16 vCPUs (AMD EPYC, Intel Xeon).", "HSE06 single point, 4 runs (157 atoms): 373 to 488 s each on 16 vCPUs (AMD EPYC)."]}